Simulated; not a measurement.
{"formula": "Ti6Mn5Co", "space_group": "Immm", "property": "orbital make-up of the electronic states", "method": {"name": "r²SCAN, with Löwdin's projections of the states", "program": "our DFT code", "known_error": "In our tests on 61 crystals, our DFT code and VASP agreed within 0.05 eV on a centre and 1 point on a share nine times in ten, but another choice of orbitals often changes a share by 10 to 60% of itself, and typically moves a centre by 0.1 eV, or by 0.3 for an early metal's d and 0.7 for a metal's p."}, "notes": ["Our DFT code projects the states on free atoms' orbitals, made orthogonal by Löwdin's method, and our own script averages over energy, so counts and shares are approximate.", "A shell's centre is the mean energy of the middle 80% of its filled states, over all its element's atoms, and its marks are the means around their 10% and 90% points. Its count includes its share of the bonds, so a formally empty shell has one too.", "Energies are from the Fermi level, and states are counted down to −12 eV, or −17 for Ti 3d. A shell may have gaps between its marks, so its centre is a mean and needn't be a level. Weight in a distant band can pull a mark far out, and the centre too.", "Densities of states are of both spins, and are converged to about 5%, except beside narrow peaks and in dips. Those at the Fermi level are averaged over about 0.1 eV, so beside a steep edge they take in its tail.", "The rest of the states lies in shells that aren't named, such as most elements' outer s, or in no orbital, as between the atoms. Most metals' empty p shells aren't projected on, so their neighbours' counts and shares take in part of that weight.", "The remaining notes are on the crystal's structure and ground state.", "r²SCAN puts the magnetic metals Cr, Fe and Co too low in energy beside many of their compounds, so one that has been made can seem unstable, most of all where that element is among its competing phases.", "r²SCAN can give a metal moments that are too large, or that the real one lacks, and can choose the wrong order."], "values": {"filled_shells": {"Ti 3d": {"electrons_per_atom": 3.0, "centre_eV": -1.86, "lower_mark_eV": -3.5, "upper_mark_eV": -0.5}, "Mn 3d": {"electrons_per_atom": 5.9, "centre_eV": -1.81, "lower_mark_eV": -3.2, "upper_mark_eV": -0.5}, "Co 3d": {"electrons_per_atom": 7.9, "centre_eV": -2.29, "lower_mark_eV": -3.4, "upper_mark_eV": -1.1}}, "states_at_the_fermi_level_per_eV_per_atom": 0.69, "mean_states_per_eV_per_atom_in_ranges_from_the_fermi_level": {"−1.5 to 0 eV": 1.26, "−0.3 to 0 eV": 0.83, "0 to 0.3 eV": 0.69, "0 to 1.5 eV": 0.82}, "shares_at_the_fermi_level_percent": {"Mn 3d": 48, "Ti 3d": 32, "Co 3d": 5, "the rest": 15}, "states_at_the_fermi_level_per_eV_per_atom_of_its_element": {"Ti 3d": 0.44, "Mn 3d": 0.79, "Co 3d": 0.38}}, "structure": {"cell": {"a": 4.238, "b": 6.037, "c": 12.64}, "sites": [["Ti", "4g", 0, 0.2545, 0], ["Ti", "8l", 0, 0.2477, 0.3322], ["Mn", "2b", 0, 0.5, 0.5], ["Mn", "4i", 0, 0, 0.1632], ["Mn", "4j", 0.5, 0, 0.3315], ["Co", "2c", 0.5, 0.5, 0]], "relaxed_in": "r²SCAN", "starting_structure": "a calculated one from the Alexandria database"}, "ground_state": {"method": "r²SCAN", "program": "our DFT code", "energy_above_hull_meV_per_atom": 13, "magnetic_order": "ferrimagnetic"}, "notes_on_the_results": {"notes": ["Within 1.5 eV of the Fermi level the density of states, per eV and atom and averaged over about 0.1 eV, is highest (2.00) at the lower end of that range. Within 1.5 eV of the Fermi level it is lowest (0.58) at +0.65 eV."]}, "run_times": {"this_property": ["Our DFT code, r²SCAN single point with density of states (12 atoms, 9×9×9 k-mesh, 16×16×16 k-mesh for the density of states, spin-polarised): 2.4 min on 16 vCPUs (AMD EPYC)."]}}